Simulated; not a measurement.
{"formula": "Na5TlF8", "space_group": "I-4", "property": "effective masses", "method": {"name": "r²SCAN without spin–orbit coupling or phonons, as the bare bands' conductivity masses, averaged over each edge's carriers at 300 K", "program": "The DFT code and BoltzTraP2 26.3.1", "known_error": "We have no test on bands as narrow as its holes', whose masses depend strongly on the functional, and whose real carriers often hop as small polarons, while in our tests the electrons' masses of 12 semiconductors were 8% off HSE06's."}, "notes": ["A carrier's mass is the harmonic mean over directions.", "The distance to the next band is the least at one k-point, among the states within 0.1 eV of the edge.", "Values are capped at 50 mₑ. A heavier mass is only rough, and the interpolation's noise can make it far too light.", "Coordinates of k are in the reciprocal axes of the conventional cell.", "The remaining notes are on the crystal's structure and ground state.", "The gap of a halide in r²SCAN is typically 25 to 35% too narrow, by our tests."], "structure": {"cell": {"a": 6.932, "c": 6.892}, "sites": [["Na", "2a", 0, 0, 0], ["Na", "8g", 0.1086, 0.2524, 0.636], ["Tl", "2c", 0, 0.5, 0.25], ["F", "8g", 0.058, 0.3217, 0.9592], ["F", "8g", 0.0612, 0.1941, 0.3166]], "relaxed_in": "r²SCAN", "starting_structure": "a calculated one from the Alexandria database"}, "values": {"electron_mass_mₑ": 0.83, "electron_masses_by_direction_mₑ": {"in the ab plane": 0.78, "along c": 0.93}, "electron_density_of_states_mass_mₑ": 0.8, "effective_density_of_conduction_states_at_300_K_per_cm3": 1.8e+19, "conduction_bottom_at": "Γ", "distance_to_the_next_conduction_band_eV": "over 5", "hole_mass_mₑ": "over 50", "hole_masses_by_direction_mₑ": {"in the ab plane": "over 50", "along c": "over 50"}, "hole_density_of_states_mass_mₑ": "over 50", "valence_top_at": "near k = (0, 0, 0.3)", "distance_to_the_next_valence_band_eV": 0.0}, "ground_state": {"method": "r²SCAN", "program": "dft", "energy_above_hull_meV_per_atom": 19, "magnetic_order": "none"}, "notes_on_the_results": {"notes": ["Electrons, whose edge lies at Γ: 0.78 mₑ in the ab plane and 0.93 along c, with a harmonic mean of 0.83. Their density-of-states mass, with all bands and valleys, is 0.80 mₑ. At the edge's own wavevector, the next band lies 5.63 eV higher. Among the states within 0.1 eV of the edge, that vertical distance falls to about 5.47 eV.", "The valence band comes within 0.02 eV of its top at Γ too.", "Holes, whose edge lies at a point near k = (0, 0, 0.3): 56 mₑ in the ab plane and 120 along c, with a harmonic mean of 69. Their band comes within 0.02 eV of that edge at Γ, where the gap counts as direct. Their density-of-states mass, with all bands and valleys, is 52 mₑ. Two bands meet at the edge, to within 5 meV."]}, "run_times": {"this_property": ["r²SCAN single point with band energies, 4 runs (14 atoms, 4×4×4 k-mesh): from 6 s (bands at 1 k-point) to 21 s (bands at 76 k-points) on 4 vCPUs, summing to 60 s.", "r²SCAN single point with band energies, 2 runs (14 atoms, 4×4×4 k-mesh, bands at 320 k-points): 12 to 18 s each on 16 vCPUs (AMD EPYC).", "BoltzTraP2, band interpolation and Boltzmann transport (14 atoms, 9 bands, 169 irreducible k-points): 7 s on 4 vCPUs (Intel Xeon).", "Together these used 12 vCPU-minutes."]}}